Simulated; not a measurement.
{"property": "core-level binding energies and their shifts (XPS)", "surface": "bare CoSi₂(111), ending in a Si–Co–Si trilayer", "species": "SiH2(NEt2)2 (bis(diethylamino)silane), after a reaction on the surface. It is split into C8H21N2Si (bonded to the surface's Co and Si) and H (bonded to the surface's Co). Within the adsorbate 1 Si–H bond opened.", "structure_from": "r²SCAN+rVV10 in our DFT code relaxed it, after a search with a learned potential. That search was for the whole adsorbate and met this product on the way, so other products may lie lower, and the barrier to it wasn't calculated. In that functional it lies at -3.02 eV from the clean slab and the free adsorbate.", "series": ["Core levels of the products of the adsorption of the disubstituted silanes, SiH2X2, on bare CoSi₂(111), ending in a Si–Co–Si trilayer, changing the group X", "Core levels of the products of the adsorption of SiH2(NEt2)2 on bare silicides and aluminides, changing the compound"], "slab": "The slab was cut from the bulk crystal, with 3 Si–Co–Si trilayers. The lowest is held at the bulk's places. Here its cell has 55 Si, 27 Co, 22 H, 8 C and 2 N in all, on 1.10 nm², which makes 0.91 of the added species per nm².", "definition": "A binding energy is the energy that takes one electron out of that atom's core shell, with the other electrons relaxed and the nuclei held, as in the main line of an X-ray photoelectron spectrum (XPS). It counts from the Fermi level. For a shift from a gas, the clean face's work function is added. A shift is this line less the other, so that a positive one is a higher binding energy. Its initial-state part is the change in the depth of the shell's Kohn–Sham level without a hole, and its final-state part is the rest, which is negative where the hole is better screened. Satellites, multiplets and vibrations are left out.", "method": "Plane-wave PAW DFT in VASP 6.6.1, in r²SCAN, RPBE and PBEsol, all on that one structure, with a cutoff of 450 eV, real-space projectors, Gaussian smearing of 0.15 eV, a shifted 3×3 mesh, and the Coulomb kernel cut off across the vacuum. The PAW files are Si_GW, Co, H, C and N_GW. Each energy is the difference of two self-consistent total energies, with and without the hole (ΔSCF). The hole is spherical and has no spin, and the rest of the core is frozen. The runs have no spin. The electron goes to the Fermi level. Our own classical correction, for a charge and its mirror image with the calculated dipole, takes out the repulsion of the hole's periodic images. Charges are Bader's, from critic2, and count the hole's own. They're only a rough guide to a shift, since a hole makes its atom's basin swell, and the border between two atoms of one element moves easily. So a species' gain of Bader electrons overstates what the hole draws from the slab, most of all where its atom is bonded to the surface. A bond here is a distance within about 0.4 Å of the sum of two covalent radii. For H that is 0.3 Å, so a line's fragment may be named without an H that bridges to the surface.", "scale": "The calculation gives only differences, so each functional is made to match one measured line of each element, which no shift depends on: Si 2p3/2 at 107.1 eV in SiH4 gas (our estimate from the 107.3 eV that Ozaki et al., 2016 give for Si 2p, which we take for the doublet's centre); N 1s at 405.52 eV in NH3 gas (as given by Jana and Herbert, 2023); C 1s at 290.84 eV in CH4 gas (as given by Wang and Chong, 2025); Co 2p3/2 at 778.06 eV from the Fermi level in CoTe₂ (as given by Shelke et al., 2025).", "known_errors": "Our lab check was on faces of metals, clean and with atoms or small molecules. r²SCAN missed 19 measured shifts of the substrate's own top atoms by 0.07 eV on average, or 20% of their mean size (RPBE by 0.06 eV and PBEsol by 0.06 eV), and by 0.1 at most, and had the right sign in 15 of the 15 of 0.2 eV or more. It missed 34 binding energies by 0.20 eV on average, or 0.05% (RPBE by 0.26 eV and PBEsol by 0.27 eV), and by 0.7 at most. In a change of those from one species or surface to another it missed by 0.29 eV, or 23% of the changes' mean size. That met our own marks. It had no case like this one, with such a species on this sort of substrate, so these values' errors may be larger. The scale of Co is set in a metallic crystal, and carries over to other materials less well. On such scales r²SCAN's binding energies of gases were off from measurements by -0.1 to +0.1 eV for Sn, -1.2 to -0.3 eV for Ti, -1.1 to -0.3 eV for Cr, +0.3 to +0.4 eV for Fe and +0.2 to +0.9 eV for Co (at most 0.3%), and no other element was tested. A distance between such a line and another element's has that error too, and shifts between like compounds should be surer. On the molecules by which we chose the PAW files, r²SCAN's shifts differed on average from those of all-electron PySCF, whose whole core relaxes, by 0.18 eV for Si (7%; 6 molecules; 0.11 eV in the final-state part alone), 0.04 eV for N (1%; 8 molecules; 0.02 eV in the final-state part alone), 0.05 eV for C (1%; 10 molecules; 0.03 eV in the final-state part alone) and 0.04 eV for Co (5%; 2 molecules; 0.17 eV in the final-state part alone). In tests on Al, Cu or Ru, a line moved by 0.02 eV on average and 0.07 at most with the holes twice as far apart, at the same coverage (6 holes, in PBEsol); by 0.01 eV on average and 0.02 at most with a finer k-mesh (6 holes, in PBEsol); by 0.04 eV on average and 0.14 at most with a cutoff of 600 eV and exact projectors (6 holes, in r²SCAN). At the top of a tall species the holes' distance moved one by 0.11 eV. No thicker slab of a metal was tested. No shift of a surface species from a free molecule was checked against measurements, and such a one also has the error of the face's vacuum level. The lines are for this coverage, and include the field of the species in the other cells. In three PBEsol tests outside metals, a quarter of the coverage moved a line by 0.14 to 0.37 eV, or 14 to 27% of the species' change to the vacuum level. A line also depends on its structure: bonds 0.02 Å shorter moved one molecule's Hf 4f by 0.22 eV.", "substrate": {"about": "Its own lines are of a hole in a supercell of 81 atoms of the bulk crystal, at the slab's calculated lattice. The scales' crystals have lattices of their own, so even a pure metal's line can differ a little from the one that sets its scale.", "binding_energy_eV": {"Co 2p3/2": {"r²SCAN": 778.54, "RPBE": 778.61, "PBEsol": 778.59}, "Si 2p3/2": {"r²SCAN": 99.39, "RPBE": 99.5, "PBEsol": 99.58}}, "clean_face's_work_function_eV": {"r²SCAN": 5.29, "RPBE": 5.06, "PBEsol": 5.2}, "work_function_with_the_species_in_r²SCAN_eV": 3.3}, "lines": [{"line": "Si 2p3/2", "atom": "Si1", "which_is": "Si in C8H21N2Si, bonded to H and 2 N, and to Co of the surface", "atoms_like_it_with_itself": 1, "bond_lengths_ang": {"H": [1.49], "N": [1.86, 1.87], "surface Co": [2.17]}, "height_over_the_clean_face's_outermost_heavy_atom_ang": 1.6, "binding_energy_eV": {"r²SCAN": 100.9, "RPBE": 100.9, "PBEsol": 100.91}, "shifts": [{"from": "the substrate's own line", "eV": {"r²SCAN": 1.51, "RPBE": 1.41, "PBEsol": 1.34}, "initial-state_part_in_r²SCAN_eV": 0.83, "final-state_part_in_r²SCAN_eV": 0.68}, {"from": "free SiH2(NEt2)2's Si bonded to 2 H and 2 N", "eV": {"r²SCAN": 0.07, "RPBE": -0.06, "PBEsol": 0.05}, "initial-state_part_in_r²SCAN_eV": 2.72, "final-state_part_in_r²SCAN_eV": -2.65}], "in_r²SCAN": {"bader_charge_without_and_with_the_hole_e": [2.09, 1.36], "species'_gain_of_bader_electrons_with_the_hole": 1.07, "correction_for_the_hole's_images_already_included_eV": -0.01}}, {"line": "N 1s", "atom": "N2", "which_is": "N in C8H21N2Si, bonded to 2 C and Si, and to Si of the surface", "atoms_like_it_with_itself": 2, "bond_lengths_ang": {"C": [1.49, 1.5], "Si": [1.86], "surface Si": [2.06]}, "height_over_the_clean_face's_outermost_heavy_atom_ang": 2.1, "binding_energy_eV": {"r²SCAN": 399.35, "RPBE": 399.37, "PBEsol": 399.51}, "shifts": [{"from": "free SiH2(NEt2)2's N bonded to 2 C and Si", "eV": {"r²SCAN": 1.11, "RPBE": 0.95, "PBEsol": 1.01}, "initial-state_part_in_r²SCAN_eV": 3.62, "final-state_part_in_r²SCAN_eV": -2.51}], "in_r²SCAN": {"bader_charge_without_and_with_the_hole_e": [-1.58, -1.36], "species'_gain_of_bader_electrons_with_the_hole": 0.57, "correction_for_the_hole's_images_already_included_eV": -0.04}}, {"line": "C 1s", "atom": "C3", "which_is": "C in C8H21N2Si, bonded to 2 H, N and C", "atoms_like_it_with_itself": 4, "bond_lengths_ang": {"H": [1.09, 1.09], "N": [1.5], "C": [1.52]}, "height_over_the_clean_face's_outermost_heavy_atom_ang": 2.7, "binding_energy_eV": {"r²SCAN": 285.94, "RPBE": 285.95, "PBEsol": 285.96}, "shifts": [{"from": "free SiH2(NEt2)2's C bonded to 2 H, N and C", "eV": {"r²SCAN": 0.07, "RPBE": -0.08, "PBEsol": -0.02}, "initial-state_part_in_r²SCAN_eV": 2.09, "final-state_part_in_r²SCAN_eV": -2.02}], "in_r²SCAN": {"bader_charge_without_and_with_the_hole_e": [0.26, -0.78], "species'_gain_of_bader_electrons_with_the_hole": 0.5, "range_of_the_like_atoms'_initial-state_shifts_from_this_one_eV": [-0.01, 0.11], "correction_for_the_hole's_images_already_included_eV": -0.07}}, {"line": "C 1s", "atom": "C4", "which_is": "C in C8H21N2Si, bonded to 3 H and C", "atoms_like_it_with_itself": 4, "bond_lengths_ang": {"H": [1.09, 1.09, 1.09], "C": [1.52]}, "height_over_the_clean_face's_outermost_heavy_atom_ang": 3.2, "doubt": "With a hole in every cell the work function is under 2 eV, so the species probably draws too many electrons. In one such test, putting the holes twice as far apart cut those by 30%, and the line by 0.11 eV.", "binding_energy_eV": {"r²SCAN": 285.17, "RPBE": 285.22, "PBEsol": 285.19}, "shifts": [{"from": "free SiH2(NEt2)2's C bonded to 3 H and C", "eV": {"r²SCAN": 0.26, "RPBE": 0.12, "PBEsol": 0.16}, "initial-state_part_in_r²SCAN_eV": 1.92, "final-state_part_in_r²SCAN_eV": -1.66}], "in_r²SCAN": {"bader_charge_without_and_with_the_hole_e": [0.0, -1.12], "species'_gain_of_bader_electrons_with_the_hole": 0.42, "range_of_the_like_atoms'_initial-state_shifts_from_this_one_eV": [-0.05, 0.28], "correction_for_the_hole's_images_already_included_eV": -0.1}}, {"line": "Co 2p3/2", "atom": "Co5", "which_is": "surface Co bonded to 7 Si, and to Si of the species", "atoms_like_it_with_itself": 1, "bond_lengths_ang": {"Si": "2.28 to 2.39", "species Si": [2.17]}, "height_over_the_clean_face's_outermost_heavy_atom_ang": -0.5, "binding_energy_eV": {"r²SCAN": 778.87, "RPBE": 778.9, "PBEsol": 778.88}, "shifts": [{"from": "the substrate's own line", "eV": {"r²SCAN": 0.33, "RPBE": 0.3, "PBEsol": 0.29}, "initial-state_part_in_r²SCAN_eV": 0.34, "final-state_part_in_r²SCAN_eV": -0.01}], "in_r²SCAN": {"bader_charge_without_and_with_the_hole_e": [-1.3, -0.97], "correction_for_the_hole's_images_already_included_eV": 0.0}}, {"line": "Si 2p3/2", "atom": "Si6", "which_is": "surface Si bonded to 3 Co, and to N of the species", "atoms_like_it_with_itself": 1, "bond_lengths_ang": {"Co": [2.26, 2.26, 2.31], "species N": [2.06]}, "height_over_the_clean_face's_outermost_heavy_atom_ang": 0.1, "binding_energy_eV": {"r²SCAN": 99.51, "RPBE": 99.6, "PBEsol": 99.69}, "shifts": [{"from": "the substrate's own line", "eV": {"r²SCAN": 0.12, "RPBE": 0.1, "PBEsol": 0.11}, "initial-state_part_in_r²SCAN_eV": 0.19, "final-state_part_in_r²SCAN_eV": -0.07}], "in_r²SCAN": {"bader_charge_without_and_with_the_hole_e": [0.9, 0.01], "correction_for_the_hole's_images_already_included_eV": 0.0}}, {"line": "Co 2p3/2", "atom": "Co7", "which_is": "surface Co bonded to H and 7 Si", "atoms_like_it_with_itself": 1, "bond_lengths_ang": {"H": [1.57], "Si": "2.26 to 2.36"}, "height_over_the_clean_face's_outermost_heavy_atom_ang": -0.6, "binding_energy_eV": {"r²SCAN": 778.56, "RPBE": 778.61, "PBEsol": 778.6}, "shifts": [{"from": "the substrate's own line", "eV": {"r²SCAN": 0.02, "RPBE": 0.01, "PBEsol": 0.01}, "initial-state_part_in_r²SCAN_eV": 0.1, "final-state_part_in_r²SCAN_eV": -0.08}], "in_r²SCAN": {"bader_charge_without_and_with_the_hole_e": [-0.94, -0.7], "correction_for_the_hole's_images_already_included_eV": 0.0}}, {"line": "Si 2p3/2", "atom": "Si8", "which_is": "surface Si bonded to 3 Co and Si, and to N of the species", "atoms_like_it_with_itself": 1, "bond_lengths_ang": {"Co": [2.27, 2.27, 2.32], "Si": [2.62], "species N": [2.05]}, "height_over_the_clean_face's_outermost_heavy_atom_ang": 0.1, "binding_energy_eV": {"r²SCAN": 99.48, "RPBE": 99.57, "PBEsol": 99.66}, "shifts": [{"from": "the substrate's own line", "eV": {"r²SCAN": 0.09, "RPBE": 0.07, "PBEsol": 0.08}, "initial-state_part_in_r²SCAN_eV": 0.17, "final-state_part_in_r²SCAN_eV": -0.08}], "in_r²SCAN": {"bader_charge_without_and_with_the_hole_e": [0.87, 0.0], "correction_for_the_hole's_images_already_included_eV": 0.0}}], "agreement_of_the_functionals": {"shifts_whose_sign_they_agree_on": 4, "shifts_whose_sign_they_disagree_on": 0, "other_shifts_within_0.1_eV_of_zero_in_one_or_more": 5, "their_mean_span": "0.09 eV, or 24% of the shifts' mean size"}, "clean_face's_top_atoms'_binding_energies_in_r²SCAN_eV": ["Si bonded to 3 Co and 3 Si, 0.0 Å deep: 98.54", "Co bonded to 7 Si, 0.7 Å deep: 778.24", "Si bonded to 4 Co and 3 Si, 1.4 Å deep: 99.23", "Si bonded to 4 Co, 2.9 Å deep: 99.33"], "structure": {"about": "In Å, with z along the outward normal. The atoms with lines are numbered, and the rest of the species and the slab's nearest atoms follow.", "cell_ang": [[11.259, 0.0, 0.0], [-5.629, 9.75, 0.0], [0.0, 0.0, 23.0]], "atoms": ["Si1 0.00 0.00 0.00", "N2 0.12 1.79 0.50", "C3 -1.10 -2.24 1.07", "C4 -0.63 3.94 1.53", "Co5 0.06 0.00 -2.17", "Si6 0.09 2.22 -1.52", "Co7 -1.81 3.25 -2.21", "Si8 -1.88 -1.12 -1.55", "H 0.95 -0.60 0.98", "C -3.82 -1.31 1.45", "C -2.68 -0.34 1.21", "N -1.55 -0.94 0.46", "C -0.77 -2.17 2.55", "H -4.09 -1.84 0.53", "H -3.59 -2.06 2.21", "H -4.70 -0.76 1.77", "H -3.05 0.49 0.60", "H -2.31 0.06 2.15", "H -1.88 -2.98 0.87", "H -0.23 -2.58 0.51", "H -1.65 -1.94 3.16", "H -0.01 -1.42 2.75", "H -0.38 -3.13 2.86", "C 1.67 1.67 2.52", "C 1.51 2.00 1.05", "C -0.90 2.46 1.35", "H 1.34 0.65 2.75", "H 1.13 2.36 3.17", "H 2.73 1.73 2.77", "H 1.79 3.03 0.84", "H 2.18 1.38 0.45", "H -1.86 2.32 0.86", "H -0.94 1.95 2.31", "H 0.22 4.14 2.18", "H -0.45 4.43 0.57", "H -1.51 4.41 1.98", "H -2.49 3.00 -0.82", "Co 1.92 3.25 -2.33", "Co -3.69 0.01 -2.34", "Co -1.83 -3.24 -2.36", "Si 1.99 -1.12 -1.68", "Si -1.83 5.47 -1.67", "Si -3.75 2.15 -1.68", "Si 0.04 4.33 -3.09", "Si -1.80 1.08 -3.06", "Si 1.92 1.08 -3.09", "Si 0.05 -2.15 -3.09", "Si -3.69 4.33 -3.11", "Si -1.82 3.25 -4.57", "Si 0.05 0.01 -4.56", "Si -3.71 -2.16 -3.10", "Si 5.67 -1.07 -1.68", "Si 3.82 2.17 -1.70", "Si 0.04 -4.34 -1.71", "Si 1.93 5.42 -1.68", "Co 3.80 0.00 -2.32", "Co 0.05 6.50 -2.32"]}, "run_times": ["the ground state of a slab in VASP, in PBEsol and then RPBE and then r²SCAN (114 atoms): 1,565 s on 16 vCPUs (Intel Xeon).", "a core hole of a slab in VASP, in PBEsol and then RPBE and then r²SCAN, 8 runs (114 atoms): 1,635 to 3,489 s each on 16 vCPUs (AMD EPYC, Intel Xeon)."]}